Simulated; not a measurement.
{"formula": "K2ZnH4", "space_group": "Pnma", "property": "Bader charges", "method": {"name": "r²SCAN, with Bader's analysis of the density", "program": "our DFT code", "known_error": "In our tests on over 100 crystals, our DFT code's and VASP's mean charges of an element differed by 0.01 e in the median, and by about 0.3 e at most, in perchlorates, where our DFT code's match a calculation with all the electrons."}, "notes": ["A Bader charge is not an oxidation state: in a salt it's usually smaller, and in an alloy it also counts how the atoms share the space.", "Our own script averages the atoms' charges, and gives any maximum of the density on a bond between two like atoms of a non-metal or metalloid to those atoms.", "The remaining notes are on the crystal's structure and ground state.", "The gap in r²SCAN is typically 20 to 30% too narrow, by our tests."], "structure": {"cell": {"a": 7.74, "b": 5.769, "c": 10.156}, "sites": [["K", "4c", 0.0159, 0.25, 0.186], ["K", "4c", 0.3411, 0.25, 0.9064], ["Zn", "4c", 0.2621, 0.25, 0.5813], ["H", "4c", 0.194, 0.25, 0.4276], ["H", "4c", 0.4729, 0.25, 0.5906], ["H", "8d", 0.1842, 0.0181, 0.6534]], "relaxed_in": "r²SCAN", "starting_structure": "a calculated one from the Materials Project"}, "values": {"mean_charges_e": {"K": 0.82, "Zn": 0.58, "H": -0.55}, "mean_basin_volumes_Å3": {"K": 21.8, "Zn": 16.8, "H": 13.3}}, "ground_state": {"method": "r²SCAN", "program": "our DFT code", "energy_above_hull_meV_per_atom": 0, "magnetic_order": "none"}, "run_times": {"this_property": ["Our DFT code, r²SCAN single point with Bader charges (28 atoms, 90 k-points): 10 s on 16 vCPUs (AMD EPYC)."]}}